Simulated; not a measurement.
{"formula": "LuCu6O8", "space_group": "Fm-3m", "property": "magnetic ground state among collinear orders", "method": {"name": "r²SCAN", "program": "dft", "known_error": "On oxides and halides that come out as metals without a U in our tests, it told rightly whether a magnet has a net moment or is an antiferromagnet in 25 of 44, and gave moments to 32 of 38 that have no magnetic order. Its competing phases and elements may have used one too. Put on one zero, their energies agreed within 0.13 meV per atom in nine of ten, but about one magnetic run in fifty ended in another state."}, "notes": ["The moments are spins alone, and a site's is that within a sphere whose radius is about 0.4 of its atom's shortest bond.", "The polarisation is averaged over about 0.1 eV.", "Without a U, r²SCAN can turn an insulating oxide or halide with moments into a metal.", "r²SCAN can give a metal moments that are too large, or that the real one lacks, and can choose the wrong order."], "caution": "Some of these results are doubtful; see the notes after them.", "values": {"magnetic_order": "ferrimagnetic", "kind_of_order_is_decided_in_this_method": true, "net_moment_μB_per_formula_unit": 0.92, "magnetisation_T": 0.056, "site_moments_μB": {"Cu": [0.54, -0.34], "O": [0.19, -0.01]}, "spin_polarisation_at_fermi_level_percent": 2, "list_of_orders": [{"order": "the ground state's order (spins opposed in half of the Cu–Cu pairs at 3.25 Å and all at 4.59 Å)", "energy_meV_per_magnetic_atom": -49}, {"order": "spins opposed in 2/3 of the Cu–Cu pairs at 3.25 Å and none at 4.59 Å", "energy_meV_per_magnetic_atom": -47}, {"order": "spins opposed in half of the Cu–Cu pairs at 3.25 Å and 5/9 at 4.59 Å", "energy_meV_per_magnetic_atom": -39}, {"order": "spins opposed in 2/3 of the Cu–Cu pairs at 3.25 Å and 1/3 at 4.59 Å", "energy_meV_per_magnetic_atom": -38}, {"order": "parallel spins", "energy_meV_per_magnetic_atom": 0}]}, "structure": {"cell": {"a": 9.185}, "sites": [["Lu", "4a", 0, 0, 0], ["Cu", "24d", 0, 0.25, 0.25], ["O", "32f", 0.1432, 0.1432, 0.1432]], "relaxed_in": "r²SCAN", "starting_structure": "a calculated one, made by putting other elements into a structure from the Materials Project or the Crystallography Open Database and relaxing it with the learned potential PET-OMat"}, "ground_state": {"method": "r²SCAN", "program": "dft", "energy_above_hull_meV_per_atom": 44}, "notes_on_the_results": {"notes": ["By their coarse meshes of k-points, the list's energies can be several meV off.", "Spins are opposed in half of the Cu–Cu pairs at 3.25 Å and in all at 4.59 Å.", "This is the lowest state found from 11 collinear starts. The list's distances and energies, per Cu, are from rougher runs with fewer k-points, on the structure relaxed from parallel spins. With the two compared states relaxed and with the full k-points, this state lies 53 meV per Cu below parallel spins. The list leaves out further states, from −37 up.", "In its magnetic order, a distortion strains the crystal by up to 0.4% and shifts atoms by up to 0.02 Å, which is averaged out in the structure that is given. Before that averaging, half of Cu has 4 O (2 at 1.91 and 2 at 1.93 Å) and half has 4 O at 1.90 Å.", "It isn't a half-metal: the majority spin has a gap of 0.47 eV, but the Fermi level lies 0.07 eV below it."]}}